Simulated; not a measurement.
{"formula": "NiMn3Cl8", "space_group": "C222", "property": "magnetic ground state among collinear orders", "method": {"name": "r²SCAN+U (U = 2.4 eV on Ni and 1.7 eV on Mn)", "program": "dft", "known_error": "On oxides and halides with a U in our tests, it told rightly whether a magnet has a net moment or is an antiferromagnet in 158 of 184, missed measured ordered moments by 0.3 μB on average, and gave an order to 10 of 11 that really have none. Its competing phases and elements may have used any of our builds. Put on one zero, their energies agreed within 0.13 meV per atom in nine of ten, but about one magnetic run in fifty ended in another state."}, "notes": ["The moments are spins alone, and a site's is that within a sphere whose radius is about 0.4 of its atom's shortest bond.", "A label such as Mn1 counts that element's sites, in the structure's order.", "In our tests on five chlorides and bromides, the gap in r²SCAN with a U was up to 1.5 eV too narrow."], "caution": "Some of these results are doubtful; see the notes after them.", "structure": {"cell": {"a": 7.223, "b": 10.57, "c": 7.243}, "sites": [["Ni", "2a", 0, 0, 0], ["Mn", "2d", 0, 0, 0.5], ["Mn", "4k", 0.25, 0.25, 0.2473], ["Cl", "4g", 0, 0.2272, 0], ["Cl", "4h", 0, 0.2388, 0.5], ["Cl", "8l", 0.2381, 0.0118, 0.2399]], "relaxed_in": "r²SCAN+U (U = 2.4 eV on Ni and 1.7 eV on Mn)", "starting_structure": "a calculated one from the Alexandria database"}, "values": {"magnetic_order": "antiferromagnetic", "kind_of_order_is_decided_in_this_method": false, "net_moment_μB_per_formula_unit": 0.0, "site_moments_μB": {"Ni": [1.69, -1.69], "Mn1": [4.49, -4.49], "Mn2": [4.48, -4.48], "Cl1": [0.04, -0.04], "Cl3": [0.08, -0.08, 0.05, -0.05]}, "list_of_orders": [{"order": "the ground state's order (spins opposed in none of the Mn1–Ni pairs at 3.62 Å, half of the Mn2–Ni pairs at 3.67 Å, all of the Mn2–Mn2 pairs at 5.09 Å, all at 5.14 Å, none at 6.38 Å and all at 6.40 Å)", "energy_meV_per_magnetic_atom": -12.2}, {"order": "spins opposed in all of the Mn1–Ni pairs at 3.62 Å, half of the Mn2–Ni pairs at 3.67 Å, all of the Mn2–Mn2 pairs at 5.09 Å, all at 5.14 Å, all at 6.38 Å and none at 6.40 Å", "energy_meV_per_magnetic_atom": -11.9}, {"order": "spins opposed in none of the Mn1–Ni pairs at 3.62 Å, half of the Mn2–Ni pairs at 3.67 Å, all of the Mn2–Mn2 pairs at 5.09 Å, all at 5.14 Å, all at 6.38 Å and none at 6.40 Å", "energy_meV_per_magnetic_atom": -11.5}, {"order": "parallel spins", "energy_meV_per_magnetic_atom": 0}, {"order": "Mn opposed to Ni (spins opposed in all of the Mn1–Ni pairs at 3.62 Å, all of the Mn2–Ni pairs at 3.67 Å, none of the Mn2–Mn2 pairs at 5.09 Å, none at 5.14 Å, none at 6.38 Å and none at 6.40 Å)", "energy_meV_per_magnetic_atom": 0.3}]}, "ground_state": {"method": "r²SCAN+U", "program": "dft", "energy_above_hull_meV_per_atom": 29}, "notes_on_the_results": {"notes": ["By their coarse meshes of k-points, the list's energies can be several meV off.", "The magnetic order is undecided, since the lowest states are too close to rank with confidence. One of them has a net moment of 3.0 μB per formula unit, and the values are for another. Spins are parallel out to 3.62 Å, and opposed in half of the Mn2–Ni pairs at 3.67 Å and in half of the Mn1–Mn2 pairs at 3.69 Å. The spins form (100) layers 1.8 Å apart, two up and two down. The pairs that Cl bridges at over 140° are Mn–Cl–Mn at 5.09 Å (169°) and 5.14 Å (175°), all opposed.", "This is the lowest state found from 15 collinear starts. The list's distances and energies, per Ni or Mn atom, are from rougher runs with fewer k-points, on the structure relaxed from parallel spins. With the full k-points, and relaxed only where that promised a gain, this state lies 12.2 meV per Ni or Mn atom below parallel spins. Relaxing this order promised next to no gain, so its structure is the one to which the parallel start relaxed. The list leaves out further states, from −11.2 up."]}}